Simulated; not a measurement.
{"formula": "SrCrSeO6", "space_group": "C2", "property": "quasiparticle band gap", "method": {"name": "G₀W₀ from r²SCAN, without phonons or spin–orbit coupling, but for the values that name the coupling", "program": "VASP 6.6.1", "known_error": "In our tests on 16 magnetic insulators of 3d metals, G₀W₀ from r²SCAN missed the measured gap, mostly an optical one, by 0.35 eV on average and by 1.1 at worst, and was usually too narrow."}, "notes": ["Whether the gap is direct is judged in the zone of the magnetic cell, which is twice as large as the crystal's primitive cell and folds its bands.", "VASP gives the quasiparticle levels, in the ground state's magnetic order, and our own scripts extrapolate them in k-points and basis and interpolate them between k-points.", "The remaining notes are on the crystal's structure and ground state.", "r²SCAN can choose the wrong magnetic order, or give one to a crystal that really has none."], "caution": "Some of these results are doubtful; see the notes after them.", "values": {"band_gap_eV": 2.36, "gap_type": "direct, or nearly so", "least_direct_gap_eV": 2.36, "numerical_error_eV": 0.18, "band_gap_with_spin_orbit_eV": 2.35, "band_gap_in_r²SCAN_eV": 0.98, "quasiparticle_weight_at_valence_top": 0.7, "quasiparticle_weight_at_conduction_bottom": 0.69}, "structure": {"cell": {"a": 5.018, "b": 8.44, "c": 5.384, "beta": 91.48}, "sites": [["Sr", "2a", 0, 0, 0], ["Cr", "2b", 0, 0.6734, 0.5], ["Se", "2b", 0, 0.33, 0.5], ["O", "4c", 0.1173, 0.4889, 0.6909], ["O", "4c", 0.1805, 0.1914, 0.6916], ["O", "4c", 0.2051, 0.8041, 0.6961]], "relaxed_in": "r²SCAN", "starting_structure": "a calculated one from the Alexandria database"}, "ground_state": {"method": "r²SCAN", "program": "our DFT code", "energy_above_hull_meV_per_atom": 125, "band_gap_eV": 0.96, "magnetic_order": "antiferromagnetic"}, "notes_on_the_results": {"notes": ["Other k-points, in another valley or along a flat band, lie so near an edge in energy that whether the gap is direct is too close to tell.", "By their charge within the atoms' spheres, the states at the top are 55% Cr d and 32% O p, and those at the bottom 63% Cr d and 23% O p. In these runs r²SCAN's own gap is 0.98 eV. The electrons' permittivity ε∞, in the RPA on r²SCAN's orbitals, is 3.9 on the finest mesh. The quasiparticles' weights Z are 0.70 at the top and 0.69 at the bottom.", "Convergence: meshes of 8 and 12 k-points, with the screening and the empty bands cut off at 100 eV, put the two edge states 2.40 eV apart. Extrapolating the mesh changes that by −0.01 eV, and extrapolating the basis by −0.04 eV. These steps are numerical, and only their sum is G₀W₀'s gap. The basis's effect was found on a coarse mesh, in the chemical cell with parallel spins, with cutoffs of up to 400 eV, and carried to these states by a fit on their orbitals. The gap's numerical error is about ±0.18 eV, mostly from the basis.", "With spin–orbit coupling and the spins along c, the gap is 2.35 eV. The shifts are those of like states in self-consistent r²SCAN+U, at the edges' k-points and others near them in energy. That run has a U of 4 eV, starts from the collinear filling of the d orbitals, and tries no other."]}, "run_times": {"this_property": ["Our DFT code, r²SCAN single point with band energies (18 atoms, 192 k-points, bands at 5 k-points, spin-polarised): 13 s on 16 vCPUs (AMD EPYC)."]}}